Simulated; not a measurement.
{"formula": "KUO3", "space_group": "Pm-3m", "property": "orbital make-up of the electronic states", "method": {"name": "r²SCAN+U (U = 1 eV on uranium), with Löwdin's projections of the states", "program": "dft", "known_error": "We haven't tested it with a U on an f shell, and without a U another choice of orbitals often changes a share by 10 to 60% of itself, and typically moves a centre by 0.1 eV, or by 0.3 for an early metal's d and 0.7 for a metal's p."}, "notes": ["The DFT code projects the states on free atoms' orbitals, made orthogonal by Löwdin's method, and our own script averages over energy, so counts and shares are approximate.", "A shell's centre is the mean energy of the middle 80% of its filled states, over all its element's atoms, and its marks are the means around their 10% and 90% points. Its count includes its share of the bonds, so a formally empty shell has one too.", "What a shell has below the lowest energy that is counted, as in the 2s bands of N, O and F, is left out, so its count can be short.", "Energies are from the valence-band top, and states are counted down to −12 eV, or −17 for K 3p. A shell may have gaps between its marks, so its centre is a mean and needn't be a level. Weight in a distant band can pull a mark far out, and the centre too.", "The U lowers the filled states of the shell that it acts on and raises the empty ones, so these figures depend on its size.", "In reality the 5f states of U are much changed by spin–orbit coupling and by correlation, which are left out, so their figures are only a rough guide.", "The shares of the highest filled and the lowest empty state are means over any states that are degenerate with them. Those within 0.3 eV can differ, since a flatter band nearby can outweigh that state.", "The rest of the states lies in shells that aren't named, such as most elements' outer s, or in no orbital, as between the atoms. Most metals' empty p shells aren't projected on, so their neighbours' counts and shares take in part of that weight.", "The d shell of U is wide enough to take in part of the neighbours' states, so its weight in the filled states can be too high.", "The remaining notes are on the crystal's structure and ground state.", "The ground state's moments on uranium are the spins alone, without the orbital moments that spin–orbit coupling brings. The real moments on uranium, and their order, may be quite different, or they may vanish.", "In our tests on UO₂, CeO₂ and CeF₃, the gap in r²SCAN+U was about 1 to 3 eV too narrow (against the measured gaps in Chen and Kaltsoyannis, J. Phys. Chem. C 126, 11426, 2022; Lukens et al., Chemical Science, 2023; and Itoh et al., Journal of Luminescence, 2009).", "With spin–orbit coupling a gap in r²SCAN+U is usually too narrow, so it needn't be nearer the real one than the gap without.", "r²SCAN+U can choose the wrong magnetic order, or give one to a crystal that really has none."], "caution": "The crystal's structure or ground state is in some doubt; see the notes after the results.", "values": {"filled_shells": {"K 3p": {"electrons_per_atom": 6.0, "centre_eV": -12.84, "lower_mark_eV": -12.9, "upper_mark_eV": -12.8}, "U 6d": {"electrons_per_atom": 1.6, "centre_eV": -3.74, "lower_mark_eV": -4.7, "upper_mark_eV": -2.7}, "U 5f": {"electrons_per_atom": 2.5, "centre_eV": -1.51, "lower_mark_eV": -3.4, "upper_mark_eV": 0.0}, "O 2p": {"electrons_per_atom": 4.7, "centre_eV": -2.77, "lower_mark_eV": -4.3, "upper_mark_eV": -1.5}}, "shares_within_0.3_eV_of_the_valence_band_top_percent": {"U 5f": 100}, "shares_within_0.3_eV_of_the_conduction_band_bottom_percent": {"U 5f": 93, "O 2p": 3, "U 6d": 1, "the rest": 3}, "shares_of_the_highest_filled_state_percent": {"U 5f": 100}, "shares_of_the_lowest_empty_state_percent": {"U 5f": 91, "O 2p": 2, "the rest": 7}}, "structure": {"cell": {"a": 4.308}, "sites": [["K", "1a", 0, 0, 0], ["U", "1b", 0.5, 0.5, 0.5], ["O", "3c", 0, 0.5, 0.5]], "relaxed_in": "r²SCAN+U (U = 1 eV on uranium)", "starting_structure": "a calculated one from the Materials Project"}, "ground_state": {"method": "r²SCAN+U", "program": "dft", "energy_above_hull_meV_per_atom": 0, "magnetic_order": "antiferromagnetic"}, "notes_on_the_results": {"notes": ["The highest energy at which K 3p holds most of the states is −12.75 eV, and the next band begins 7.55 eV above that.", "The remaining notes are on the crystal's structure and ground state.", "The electrons with a U may settle in several states, and this is the lowest that a search found in this cell."]}, "run_times": {"this_property": ["r²SCAN+U single point with density of states (10 atoms, 5×5×5 k-mesh, 11×11×11 k-mesh for the density of states, spin-polarised): 9 s on 16 vCPUs (AMD EPYC)."]}}